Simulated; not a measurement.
{"series": "the reactions of one O vacancy (at O241, a vacancy of O) in a stack of SiO₂ on the polar faces of GaN, by the reagent", "what_changes": "the reagent", "about": "These values are gathered from the members' own records, and the series may have further members that aren't given here. A pair of members is compared in the methods that have both. The methods disagree on it if two put it in opposite orders, each by more than any stated margin, and it's otherwise too close to tell if one is within that margin. Signs are counted likewise. A percentage is null where the mean size is within the margin. Agreement between methods doesn't show that they're right.", "quantities": [{"quantity": "the barrier from the start, in eV", "methods_and_checks": [{"for": ["H that leaves", "a proton that strips its H"], "about": "Plane-wave PAW DFT, with waves that fade out about a cutoff of 510 eV and end at 561, the one k-point (¼, ¼, ¼) and 0.01 eV of Gaussian smearing. A learned potential proposed each route, and r²SCAN and HSE06 each relaxed its ends and its elastic band, unless a member's note says otherwise. The other hybrids are single points on HSE06's path, and the other functionals on r²SCAN's. Each member has its own lowest route, so the partner atoms can differ, as well as what the series changes. A route has a start and an end. Each is this route's own local minimum, with the reactants or the products side by side, and their lowest form can lie well under it. Against 10 measured activation energies of H₂'s reaction with dangling bonds and of the H's loss, with zero-point terms, HSE06 was 0.35 eV off on average (16% of their size). That missed our marks, but beat predicting no change between like cases. The others' mean misses were: HISS 0.36 eV (17%), r²SCAN 0.39 eV (18%). At the Si and Ge of a channel, its barriers counted from H₂ in the gas were on average 0.33 eV too low (21%), and its energies to free an H atom 0.48 eV too high (18%). Some of the measured barriers count from H₂ dissolved in the oxide, which could move that first error by 0.1 eV (6%) either way. Those are all in Si, SiGe, SiC or SiO₂, and no other material's, passivant's or step's energy was checked."}, {"for": ["H₂"], "about": "Plane-wave PAW DFT, with waves that fade out about a cutoff of 510 eV and end at 561, the one k-point (¼, ¼, ¼) and 0.01 eV of Gaussian smearing. A learned potential proposed each route, and r²SCAN and HSE06 each relaxed its ends and its elastic band, unless a member's note says otherwise. The other hybrids are single points on HSE06's path, and the other functionals on r²SCAN's. Each member has its own lowest route, so the partner atoms can differ, as well as what the series changes. A route has a start and an end. Each is this route's own local minimum, with the reactants or the products side by side, and their lowest form can lie well under it. A site alone was relaxed once from the clean stack's structure, with no search for lower forms. Against 10 measured activation energies of H₂'s reaction with dangling bonds and of the H's loss, with zero-point terms, HSE06 was 0.35 eV off on average (16% of their size). That missed our marks, but beat predicting no change between like cases. The others' mean misses were: HISS 0.36 eV (17%), r²SCAN 0.39 eV (18%). At the Si and Ge of a channel, its barriers counted from H₂ in the gas were on average 0.33 eV too low (21%), and its energies to free an H atom 0.48 eV too high (18%). Some of the measured barriers count from H₂ dissolved in the oxide, which could move that first error by 0.1 eV (6%) either way. Those are all in Si, SiGe, SiC or SiO₂, and no other material's, passivant's or step's energy was checked."}], "members": [{"member": "H that leaves", "note": "The step is H in the O vacancy → the vacancy + H on a nearby anion, in a cell of charge +1. In r²SCAN another route's end, with the products placed otherwise, lies 0.18 eV under this one's, so the barrier from there is that much higher.", "HSE06": 2.45, "HISS": 2.7, "r²SCAN": 2.41}, {"member": "H₂", "note": "The step is the O vacancy + H₂ → 2 H on its cations. In r²SCAN the path passes a well of at least 0.26 eV, so it is more than one step, and only one of its tops was climbed.", "HSE06": 1.57, "HISS": 1.55, "r²SCAN": 1.6, "r²SCAN+rVV10": 1.62, "RPBE": 1.76}, {"member": "a proton that strips its H", "note": "The step is H in the O vacancy + H on a nearby anion → the vacancy + H₂, in a cell of charge +2. In r²SCAN the program warned that an end may lie above its minimum, which would make the barrier from it too low. The two paths differ in whether Ga136–O153 changes, so some of the functionals' spread may come from that.", "HSE06": 0.61, "HISS": 0.62, "r²SCAN": 0.48}], "agreement": {"margin": 0.05, "all methods": {"on_each_member's_sign": {"agree": 3, "disagree": 0}, "on_each_pair's_order": {"agree": 3, "disagree": 0}}, "HISS against HSE06": {"on_each_member's_sign": {"agree": 3, "disagree": 0}, "on_each_pair's_order": {"agree": 3, "disagree": 0}, "mean_difference": 0.08, "mean_absolute_difference_as_percent_of_the_mean_size": 6.0, "mean_absolute_difference_in_changes_between_members_as_percent_of_their_mean_size": 14.7}, "r²SCAN against HSE06": {"on_each_member's_sign": {"agree": 3, "disagree": 0}, "on_each_pair's_order": {"agree": 3, "disagree": 0}, "mean_difference": -0.0467, "mean_absolute_difference_as_percent_of_the_mean_size": 4.3, "mean_absolute_difference_in_changes_between_members_as_percent_of_their_mean_size": 8.7}}}, {"quantity": "the reverse barrier, in eV", "methods_and_checks": [{"for": ["H that leaves", "a proton that strips its H"], "about": "Plane-wave PAW DFT, with waves that fade out about a cutoff of 510 eV and end at 561, the one k-point (¼, ¼, ¼) and 0.01 eV of Gaussian smearing. A learned potential proposed each route, and r²SCAN and HSE06 each relaxed its ends and its elastic band, unless a member's note says otherwise. The other hybrids are single points on HSE06's path, and the other functionals on r²SCAN's. Each member has its own lowest route, so the partner atoms can differ, as well as what the series changes. A route has a start and an end. Each is this route's own local minimum, with the reactants or the products side by side, and their lowest form can lie well under it. Against 10 measured activation energies of H₂'s reaction with dangling bonds and of the H's loss, with zero-point terms, HSE06 was 0.35 eV off on average (16% of their size). That missed our marks, but beat predicting no change between like cases. The others' mean misses were: HISS 0.36 eV (17%), r²SCAN 0.39 eV (18%). At the Si and Ge of a channel, its barriers counted from H₂ in the gas were on average 0.33 eV too low (21%), and its energies to free an H atom 0.48 eV too high (18%). Some of the measured barriers count from H₂ dissolved in the oxide, which could move that first error by 0.1 eV (6%) either way. Those are all in Si, SiGe, SiC or SiO₂, and no other material's, passivant's or step's energy was checked."}, {"for": ["H₂"], "about": "Plane-wave PAW DFT, with waves that fade out about a cutoff of 510 eV and end at 561, the one k-point (¼, ¼, ¼) and 0.01 eV of Gaussian smearing. A learned potential proposed each route, and r²SCAN and HSE06 each relaxed its ends and its elastic band, unless a member's note says otherwise. The other hybrids are single points on HSE06's path, and the other functionals on r²SCAN's. Each member has its own lowest route, so the partner atoms can differ, as well as what the series changes. A route has a start and an end. Each is this route's own local minimum, with the reactants or the products side by side, and their lowest form can lie well under it. A site alone was relaxed once from the clean stack's structure, with no search for lower forms. Against 10 measured activation energies of H₂'s reaction with dangling bonds and of the H's loss, with zero-point terms, HSE06 was 0.35 eV off on average (16% of their size). That missed our marks, but beat predicting no change between like cases. The others' mean misses were: HISS 0.36 eV (17%), r²SCAN 0.39 eV (18%). At the Si and Ge of a channel, its barriers counted from H₂ in the gas were on average 0.33 eV too low (21%), and its energies to free an H atom 0.48 eV too high (18%). Some of the measured barriers count from H₂ dissolved in the oxide, which could move that first error by 0.1 eV (6%) either way. Those are all in Si, SiGe, SiC or SiO₂, and no other material's, passivant's or step's energy was checked."}], "members": [{"member": "H that leaves", "note": "The step is H in the O vacancy → the vacancy + H on a nearby anion, in a cell of charge +1. In r²SCAN another route's end, with the products placed otherwise, lies 0.18 eV under this one's, so the barrier from there is that much higher.", "HSE06": 1.5, "HISS": 1.57, "r²SCAN": 1.4}, {"member": "H₂", "note": "The step is the O vacancy + H₂ → 2 H on its cations. In r²SCAN the path passes a well of at least 0.26 eV, so it is more than one step, and only one of its tops was climbed.", "HSE06": 2.53, "HISS": 2.83, "r²SCAN": 2.48, "r²SCAN+rVV10": 2.46, "RPBE": 2.12}, {"member": "a proton that strips its H", "note": "The step is H in the O vacancy + H on a nearby anion → the vacancy + H₂, in a cell of charge +2. In r²SCAN the program warned that an end may lie above its minimum, which would make the barrier from it too low. The two paths differ in whether Ga136–O153 changes, so some of the functionals' spread may come from that.", "HSE06": 0.7, "HISS": 0.77, "r²SCAN": 0.68}], "agreement": {"margin": 0.05, "all methods": {"on_each_member's_sign": {"agree": 3, "disagree": 0}, "on_each_pair's_order": {"agree": 3, "disagree": 0}}, "HISS against HSE06": {"on_each_member's_sign": {"agree": 3, "disagree": 0}, "on_each_pair's_order": {"agree": 3, "disagree": 0}, "mean_difference": 0.147, "mean_absolute_difference_as_percent_of_the_mean_size": 9.3, "mean_absolute_difference_in_changes_between_members_as_percent_of_their_mean_size": 12.6}, "r²SCAN against HSE06": {"on_each_member's_sign": {"agree": 3, "disagree": 0}, "on_each_pair's_order": {"agree": 3, "disagree": 0}, "mean_difference": -0.0567, "mean_absolute_difference_as_percent_of_the_mean_size": 3.6, "mean_absolute_difference_in_changes_between_members_as_percent_of_their_mean_size": 4.4}}}, {"quantity": "the reaction energy, in eV", "methods_and_checks": [{"for": ["H that leaves", "a proton that strips its H"], "about": "Plane-wave PAW DFT, with waves that fade out about a cutoff of 510 eV and end at 561, the one k-point (¼, ¼, ¼) and 0.01 eV of Gaussian smearing. A learned potential proposed each route, and r²SCAN and HSE06 each relaxed its ends and its elastic band, unless a member's note says otherwise. The other hybrids are single points on HSE06's path, and the other functionals on r²SCAN's. Each member has its own lowest route, so the partner atoms can differ, as well as what the series changes. A route has a start and an end. Each is this route's own local minimum, with the reactants or the products side by side, and their lowest form can lie well under it. Against 10 measured activation energies of H₂'s reaction with dangling bonds and of the H's loss, with zero-point terms, HSE06 was 0.35 eV off on average (16% of their size). That missed our marks, but beat predicting no change between like cases. The others' mean misses were: HISS 0.36 eV (17%), r²SCAN 0.39 eV (18%). At the Si and Ge of a channel, its barriers counted from H₂ in the gas were on average 0.33 eV too low (21%), and its energies to free an H atom 0.48 eV too high (18%). Some of the measured barriers count from H₂ dissolved in the oxide, which could move that first error by 0.1 eV (6%) either way. Those are all in Si, SiGe, SiC or SiO₂, and no other material's, passivant's or step's energy was checked."}, {"for": ["H₂"], "about": "Plane-wave PAW DFT, with waves that fade out about a cutoff of 510 eV and end at 561, the one k-point (¼, ¼, ¼) and 0.01 eV of Gaussian smearing. A learned potential proposed each route, and r²SCAN and HSE06 each relaxed its ends and its elastic band, unless a member's note says otherwise. The other hybrids are single points on HSE06's path, and the other functionals on r²SCAN's. Each member has its own lowest route, so the partner atoms can differ, as well as what the series changes. A route has a start and an end. Each is this route's own local minimum, with the reactants or the products side by side, and their lowest form can lie well under it. A site alone was relaxed once from the clean stack's structure, with no search for lower forms. Against 10 measured activation energies of H₂'s reaction with dangling bonds and of the H's loss, with zero-point terms, HSE06 was 0.35 eV off on average (16% of their size). That missed our marks, but beat predicting no change between like cases. The others' mean misses were: HISS 0.36 eV (17%), r²SCAN 0.39 eV (18%). At the Si and Ge of a channel, its barriers counted from H₂ in the gas were on average 0.33 eV too low (21%), and its energies to free an H atom 0.48 eV too high (18%). Some of the measured barriers count from H₂ dissolved in the oxide, which could move that first error by 0.1 eV (6%) either way. Those are all in Si, SiGe, SiC or SiO₂, and no other material's, passivant's or step's energy was checked."}], "members": [{"member": "H that leaves", "note": "The step is H in the O vacancy → the vacancy + H on a nearby anion, in a cell of charge +1. In r²SCAN another route's end, with the products placed otherwise, lies 0.18 eV under this one's, so the barrier from there is that much higher.", "HSE06": 0.95, "HISS": 1.14, "r²SCAN": 1.01}, {"member": "H₂", "note": "The step is the O vacancy + H₂ → 2 H on its cations. In r²SCAN the path passes a well of at least 0.26 eV, so it is more than one step, and only one of its tops was climbed.", "HSE06": -0.95, "HISS": -1.28, "r²SCAN": -0.88, "r²SCAN+rVV10": -0.84, "RPBE": -0.36}, {"member": "a proton that strips its H", "note": "The step is H in the O vacancy + H on a nearby anion → the vacancy + H₂, in a cell of charge +2. In r²SCAN the program warned that an end may lie above its minimum, which would make the barrier from it too low. The two paths differ in whether Ga136–O153 changes, so some of the functionals' spread may come from that.", "HSE06": -0.09, "HISS": -0.15, "r²SCAN": -0.19}], "agreement": {"margin": 0.05, "all methods": {"on_each_member's_sign": {"agree": 3, "disagree": 0}, "on_each_pair's_order": {"agree": 3, "disagree": 0}}, "HISS against HSE06": {"on_each_member's_sign": {"agree": 3, "disagree": 0}, "on_each_pair's_order": {"agree": 3, "disagree": 0}, "mean_difference": -0.0667, "mean_absolute_difference_as_percent_of_the_mean_size": 29.1, "mean_absolute_difference_in_changes_between_members_as_percent_of_their_mean_size": 27.4}, "r²SCAN against HSE06": {"on_each_member's_sign": {"agree": 3, "disagree": 0}, "on_each_pair's_order": {"agree": 3, "disagree": 0}, "mean_difference": 0.01, "mean_absolute_difference_as_percent_of_the_mean_size": 11.6, "mean_absolute_difference_in_changes_between_members_as_percent_of_their_mean_size": 8.9}}}]}